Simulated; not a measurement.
{"formula": "Ca2IrH5", "space_group": "I4mm", "property": "relaxed structure and formation energy", "method": {"name": "r²SCAN", "program": "dft", "known_error": "On compounds other than oxides and halides in our tests, it missed measured formation enthalpies by 0.06 eV per atom and volumes by 1.6% on average. Its competing phases and elements may have used any of our builds. Put on one zero, their energies agreed within 0.13 meV per atom in nine of ten, but about one magnetic run in fifty ended in another state."}, "notes": ["A learned potential took the relaxation's first steps, and DFT finished it. No distortion of lower symmetry was looked for, except any that an order of spins or orbitals brings, so the crystal may be unstable against one.", "The values with spin–orbit coupling rest on a further run, with no atom moved. All the others leave it out.", "The hull is built from a list of measured and predicted phases of these elements, in the same method. Most of those were relaxed by a learned potential and then loosely by DFT, which in a few left the potential's cell as it was.", "In our tests the cohesive energies of 22 transition metals missed by 0.4 eV per atom on average, and a compound carries its elements' errors in proportion.", "The formation energy leaves out zero-point energy, which matters with so much hydrogen.", "A label such as H1 counts that element's sites, in the structure's order.", "The formation energy is relative to fcc Ca, fcc Ir and H₂ molecules.", "Our list of phases has no other structure of this formula, so none was compared."], "structure": {"cell": {"a": 5.029, "c": 7.429}, "sites": [["Ca", "4b", 0, 0.5, 0], ["Ir", "2a", 0, 0, 0.2455], ["H", "2a", 0, 0, 0.0102], ["H", "8c", 0.2349, 0.2349, 0.2563]], "relaxed_in": "r²SCAN", "before_relaxation": {"source": "a calculated one, made by putting other elements into a structure from the Materials Project or the Crystallography Open Database and relaxing it with the learned potential PET-OMat", "space_group": "I4mm", "cell": {"a": 5.044, "c": 7.483}, "sites": [["Ca", "4b", 0, 0.5, 0], ["Ir", "2a", 0, 0, 0.2465], ["H", "2a", 0, 0, 0.0107], ["H", "8c", 0.2364, 0.2364, 0.258]]}}, "values": {"formation_energy_eV_per_atom": -0.724, "energy_above_hull_meV_per_atom": 0, "cohesive_energy_eV_per_atom": 3.59, "band_gap_eV": 1.04, "gap_is_direct": true, "least_direct_gap_eV": 1.04, "density_g_per_cm3": 4.9, "volume_Å3_per_atom": 11.75, "magnetic_order": "none", "formation_energy_with_spin_orbit_eV_per_atom": -0.72, "band_gap_with_spin_orbit_eV": 1.05, "least_direct_gap_with_spin_orbit_eV": 1.05, "dimensions_of_bonding": 3, "is_polar": true, "nearest_neighbours_Å": {"Ir–H": 1.67, "Ca–H": 2.52}, "neighbours": {"Ca": "10 H (2 at 2.52, 4 at 2.54 and 4 at 2.61 Å)", "Ir": "5 H (4 at 1.67 and 1 at 1.75 Å) [IrH₅ square pyramid]", "H1": "1 Ir at 1.75 Å and 4 Ca at 2.52 Å", "H2": "1 Ir at 1.67 Å and 4 Ca (2 at 2.54 and 2 at 2.61 Å)"}, "shortest_distances_of_other_pairs_Å": {"Ca–Ir": 3.11, "Ca–Ca": 3.56}, "lowest_mixture_of_other_formulas": [{"formula": "Ca2IrH6", "space_group": "Fm-3m", "share_of_atoms": 0.75, "formation_energy_eV_per_atom": -0.673, "structure_is_from": "Alexandria"}, {"formula": "CaH2", "space_group": "Pnma", "share_of_atoms": 0.188, "formation_energy_eV_per_atom": -0.673, "structure_is_from": "the Materials Project"}, {"formula": "CaIr2", "space_group": "P6_3/mmc", "share_of_atoms": 0.062, "formation_energy_eV_per_atom": -0.545, "structure_is_by_analogy": true}], "energy_above_that_mixture_meV_per_atom": -59}, "measured": ["Measured on Ca2IrH5 (fluorite-type metal lattice, Fm-3m): density 4.8 g/cm³."], "notes_on_the_results": {"notes": ["Through its 10 H, Ca shares faces with 6 Ca and 2 Ir, edges with 2 Ir, and corners with 10 Ca. Through its 5 H, Ir shares faces with 4 Ca, and edges with 4 Ca.", "The relaxed crystal is itself among the listed phases, one from Alexandria.", "No moments survive from a start with parallel spins.", "The band gap is direct, at the zone-boundary point k = (0.5, 0.5, 0). Here k is in the reciprocal axes of the conventional cell.", "At its size, the gap in r²SCAN is typically 20 to 40% too narrow, by our tests, and can be under half the real one."]}, "run_times": {"relaxation_and_ground_state": ["r²SCAN single point, 3 runs (8 atoms): from 7 s (75 k-points) to 14 s (432 k-points) on 4 vCPUs (Intel Xeon), summing to 29 s.", "r²SCAN relaxation (8 atoms, 5×5×5 k-mesh, 5 steps): 12 s on 4 vCPUs (Intel Xeon).", "r²SCAN single point with band energies, 2 runs (8 atoms, 5×5×5 k-mesh): 3 s (bands at 4 k-points) and 5 s (bands at 59 k-points) on 4 vCPUs (AMD EPYC).", "r²SCAN+SOC single point with band energies (8 atoms, 75 k-points, bands at 8 k-points): 10 s on 4 vCPUs (Intel Xeon).", "Together these used 3.9 vCPU-minutes."]}}